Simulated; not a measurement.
{"series": "on α-cristobalite SiO₂(101) with 4.9 single silanols per nm²: first a precursor of Si binds at O–H and loses Cl as HCl; and in this step N₂H₄ replaces the grafted group's Cl with NHNH₂, releasing HCl", "what_changes": "the rest of the precursor", "about": "These values are gathered from the members' own records, and the series may have further members that aren't given here. A pair of members is compared in the methods that have both. The methods disagree on it if two put it in opposite orders, each by more than any stated margin, and it's otherwise too close to tell if one is within that margin. Signs are counted likewise. A percentage is null where the mean size is within the margin. Agreement between methods doesn't show that they're right.", "quantities": [{"quantity": "the barrier from the lowest earlier minimum on the surface to the saddle, in eV", "methods_and_checks": ["Plane-wave PAW DFT on slabs in VASP 6.6.1, with no zero-point terms. A learned potential proposed the structures, r²SCAN+rVV10 converged them, and any other method is a single point on those. This sort of step missed our check against measurements. Against 4 measured apparent activation energies, of silanes with silica's OH and of water with Al–CH₃, with zero-point terms added, r²SCAN+rVV10 was off by 0.27 eV on average (31% of their mean size), and too low in 2. On the same structures the error was 0.26 eV (30%) in HSE06-D3(BJ), 0.28 eV (33%) in rev-vdW-DF2, 0.48 eV (56%) in RPBE. Of 5 differences over 0.3 eV between those cases, r²SCAN+rVV10 had the right sign in 3, and was off by 0.45 eV (55%) on average. One reference was measured in supercritical CO₂, and one is our slope through two measured rates. No barrier of a metal precursor, or on a nitride, was checked. As a rough test of energies, one molecule's ligand exchanges in r²SCAN+rVV10 released this share of a whole cycle's measured heat, which includes the film's condensation: 72% for Al₂O₃. These checks, and any counts of repeated searches, are from calculations in our DFT code, another code. On our DFT code's structures for 81 cases, VASP's barriers and energies differed from that code's by a mean 0.016 eV in r²SCAN+rVV10 (1.4% of their mean size), by 0.009 eV or less in HSE06-D3(BJ) and RPBE (under 1%), and by 0.031 eV in rev-vdW-DF2 (3%). In the 38 quickest of 64 cases that were repeated whole, r²SCAN+rVV10's values differed by a median 0.013 eV (1%). But three of those searches ended with another path or site, and had values up to fourfold, or 1.5 eV, apart. RPBE has no dispersion term, so can put a state that dispersion binds, as it does a large adsorbed molecule, far too high. The methods' agreement is therefore also counted without it. A value “on a cluster” is a hybrid's on the slab, corrected to the named method on a cluster that is cut from it, and so isn't independent of that hybrid's."], "members": [{"member": "SiCl₄", "note": "Its own record lists a doubt.", "r²SCAN+rVV10": 0.7, "CCSD(T) on a cluster": 0.97, "HSE06-D3(BJ)": 0.78, "rev-vdW-DF2": 0.69, "RPBE": 0.86, "ωB97M-V on a cluster": 0.95}, {"member": "SiHCl₃", "note": "Its own record lists a doubt.", "r²SCAN+rVV10": 0.72, "CCSD(T) on a cluster": 0.9, "HSE06-D3(BJ)": 0.77, "rev-vdW-DF2": 0.68, "RPBE": 0.65, "ωB97M-V on a cluster": 0.94}, {"member": "Si₂Cl₆", "note": "Only a part of the step has a saddle."}], "agreement": {"margin": 0.03, "all methods but CCSD(T) on a cluster and RPBE and ωB97M-V on a cluster": {"on_each_member's_sign": {"agree": 2, "disagree": 0}, "on_each_pair's_order": {"agree": 0, "disagree": 0, "too_close_to_tell": 1}}, "all methods": {"on_each_member's_sign": {"agree": 2, "disagree": 0}, "on_each_pair's_order": {"agree": 0, "disagree": 0, "too_close_to_tell": 1}}, "HSE06-D3(BJ) against r²SCAN+rVV10": {"on_each_member's_sign": {"agree": 2, "disagree": 0}, "on_each_pair's_order": {"agree": 0, "disagree": 0, "too_close_to_tell": 1}, "mean_difference": 0.065, "mean_absolute_difference_as_percent_of_the_mean_size": 9.2, "mean_absolute_difference_in_changes_between_members_as_percent_of_their_mean_size": null}, "rev-vdW-DF2 against r²SCAN+rVV10": {"on_each_member's_sign": {"agree": 2, "disagree": 0}, "on_each_pair's_order": {"agree": 0, "disagree": 0, "too_close_to_tell": 1}, "mean_difference": -0.025, "mean_absolute_difference_as_percent_of_the_mean_size": 3.5, "mean_absolute_difference_in_changes_between_members_as_percent_of_their_mean_size": null}, "CCSD(T) on a cluster against r²SCAN+rVV10": {"on_each_member's_sign": {"agree": 2, "disagree": 0}, "on_each_pair's_order": {"agree": 0, "disagree": 0, "too_close_to_tell": 1}, "mean_difference": 0.225, "mean_absolute_difference_as_percent_of_the_mean_size": 31.7, "mean_absolute_difference_in_changes_between_members_as_percent_of_their_mean_size": null}, "RPBE against r²SCAN+rVV10": {"on_each_member's_sign": {"agree": 2, "disagree": 0}, "on_each_pair's_order": {"agree": 0, "disagree": 0, "too_close_to_tell": 1}, "mean_difference": 0.045, "mean_absolute_difference_as_percent_of_the_mean_size": 16.2, "mean_absolute_difference_in_changes_between_members_as_percent_of_their_mean_size": null}, "ωB97M-V on a cluster against r²SCAN+rVV10": {"on_each_member's_sign": {"agree": 2, "disagree": 0}, "on_each_pair's_order": {"agree": 0, "disagree": 0, "too_close_to_tell": 1}, "mean_difference": 0.235, "mean_absolute_difference_as_percent_of_the_mean_size": 33.1, "mean_absolute_difference_in_changes_between_members_as_percent_of_their_mean_size": null}}}, {"quantity": "the largest rise on the whole way from the reactants to the products, any desorption included, in eV", "methods_and_checks": ["Plane-wave PAW DFT on slabs in VASP 6.6.1, with no zero-point terms. A learned potential proposed the structures, r²SCAN+rVV10 converged them, and any other method is a single point on those. This sort of step missed our check against measurements. Against 4 measured apparent activation energies, of silanes with silica's OH and of water with Al–CH₃, with zero-point terms added, r²SCAN+rVV10 was off by 0.27 eV on average (31% of their mean size), and too low in 2. On the same structures the error was 0.26 eV (30%) in HSE06-D3(BJ), 0.28 eV (33%) in rev-vdW-DF2, 0.48 eV (56%) in RPBE. Of 5 differences over 0.3 eV between those cases, r²SCAN+rVV10 had the right sign in 3, and was off by 0.45 eV (55%) on average. One reference was measured in supercritical CO₂, and one is our slope through two measured rates. No barrier of a metal precursor, or on a nitride, was checked. As a rough test of energies, one molecule's ligand exchanges in r²SCAN+rVV10 released this share of a whole cycle's measured heat, which includes the film's condensation: 72% for Al₂O₃. These checks, and any counts of repeated searches, are from calculations in our DFT code, another code. On our DFT code's structures for 81 cases, VASP's barriers and energies differed from that code's by a mean 0.016 eV in r²SCAN+rVV10 (1.4% of their mean size), by 0.009 eV or less in HSE06-D3(BJ) and RPBE (under 1%), and by 0.031 eV in rev-vdW-DF2 (3%). In the 38 quickest of 64 cases that were repeated whole, r²SCAN+rVV10's values differed by a median 0.013 eV (1%). But three of those searches ended with another path or site, and had values up to fourfold, or 1.5 eV, apart. RPBE has no dispersion term, so can put a state that dispersion binds, as it does a large adsorbed molecule, far too high. The methods' agreement is therefore also counted without it. A value “on a cluster” is a hybrid's on the slab, corrected to the named method on a cluster that is cut from it, and so isn't independent of that hybrid's."], "members": [{"member": "SiCl₄", "note": "Its own record lists a doubt.", "r²SCAN+rVV10": 1.03, "CCSD(T) on a cluster": 1.01, "HSE06-D3(BJ)": 1.04, "rev-vdW-DF2": 0.99, "RPBE": 0.86, "ωB97M-V on a cluster": 1.03}, {"member": "SiHCl₃", "note": "Its own record lists a doubt.", "r²SCAN+rVV10": 1.27, "CCSD(T) on a cluster": 1.14, "HSE06-D3(BJ)": 1.23, "rev-vdW-DF2": 1.17, "RPBE": 0.65, "ωB97M-V on a cluster": 1.22}, {"member": "Si₂Cl₆", "note": "Its own record lists a doubt.", "r²SCAN+rVV10": 1.09, "CCSD(T) on a cluster": 0.98, "HSE06-D3(BJ)": 1.08, "rev-vdW-DF2": 1.01, "RPBE": 0.73, "ωB97M-V on a cluster": 1.02}], "agreement": {"margin": 0.03, "all methods but CCSD(T) on a cluster and RPBE and ωB97M-V on a cluster": {"on_each_member's_sign": {"agree": 3, "disagree": 0}, "on_each_pair's_order": {"agree": 2, "disagree": 0, "too_close_to_tell": 1}}, "all methods": {"on_each_member's_sign": {"agree": 3, "disagree": 0}, "on_each_pair's_order": {"agree": 0, "disagree": 3}}, "HSE06-D3(BJ) against r²SCAN+rVV10": {"on_each_member's_sign": {"agree": 3, "disagree": 0}, "on_each_pair's_order": {"agree": 3, "disagree": 0}, "mean_difference": -0.0133, "mean_absolute_difference_as_percent_of_the_mean_size": 1.8, "mean_absolute_difference_in_changes_between_members_as_percent_of_their_mean_size": 20.8}, "rev-vdW-DF2 against r²SCAN+rVV10": {"on_each_member's_sign": {"agree": 3, "disagree": 0}, "on_each_pair's_order": {"agree": 2, "disagree": 0, "too_close_to_tell": 1}, "mean_difference": -0.0733, "mean_absolute_difference_as_percent_of_the_mean_size": 6.5, "mean_absolute_difference_in_changes_between_members_as_percent_of_their_mean_size": 25.0}, "CCSD(T) on a cluster against r²SCAN+rVV10": {"on_each_member's_sign": {"agree": 3, "disagree": 0}, "on_each_pair's_order": {"agree": 2, "disagree": 0, "too_close_to_tell": 1}, "mean_difference": -0.0867, "mean_absolute_difference_as_percent_of_the_mean_size": 7.7, "mean_absolute_difference_in_changes_between_members_as_percent_of_their_mean_size": 45.8}, "RPBE against r²SCAN+rVV10": {"on_each_member's_sign": {"agree": 3, "disagree": 0}, "on_each_pair's_order": {"agree": 0, "disagree": 3}, "mean_difference": -0.383, "mean_absolute_difference_as_percent_of_the_mean_size": 33.9, "mean_absolute_difference_in_changes_between_members_as_percent_of_their_mean_size": 187.5}, "ωB97M-V on a cluster against r²SCAN+rVV10": {"on_each_member's_sign": {"agree": 3, "disagree": 0}, "on_each_pair's_order": {"agree": 2, "disagree": 0, "too_close_to_tell": 1}, "mean_difference": -0.04, "mean_absolute_difference_as_percent_of_the_mean_size": 3.5, "mean_absolute_difference_in_changes_between_members_as_percent_of_their_mean_size": 29.2}}}, {"quantity": "the saddle's energy from the gas, in eV", "methods_and_checks": ["Plane-wave PAW DFT on slabs in VASP 6.6.1, with no zero-point terms. A learned potential proposed the structures, r²SCAN+rVV10 converged them, and any other method is a single point on those. This sort of step missed our check against measurements. Against 4 measured apparent activation energies, of silanes with silica's OH and of water with Al–CH₃, with zero-point terms added, r²SCAN+rVV10 was off by 0.27 eV on average (31% of their mean size), and too low in 2. On the same structures the error was 0.26 eV (30%) in HSE06-D3(BJ), 0.28 eV (33%) in rev-vdW-DF2, 0.48 eV (56%) in RPBE. Of 5 differences over 0.3 eV between those cases, r²SCAN+rVV10 had the right sign in 3, and was off by 0.45 eV (55%) on average. One reference was measured in supercritical CO₂, and one is our slope through two measured rates. No barrier of a metal precursor, or on a nitride, was checked. As a rough test of energies, one molecule's ligand exchanges in r²SCAN+rVV10 released this share of a whole cycle's measured heat, which includes the film's condensation: 72% for Al₂O₃. These checks, and any counts of repeated searches, are from calculations in our DFT code, another code. On our DFT code's structures for 81 cases, VASP's barriers and energies differed from that code's by a mean 0.016 eV in r²SCAN+rVV10 (1.4% of their mean size), by 0.009 eV or less in HSE06-D3(BJ) and RPBE (under 1%), and by 0.031 eV in rev-vdW-DF2 (3%). In the 38 quickest of 64 cases that were repeated whole, r²SCAN+rVV10's values differed by a median 0.013 eV (1%). But three of those searches ended with another path or site, and had values up to fourfold, or 1.5 eV, apart. RPBE has no dispersion term, so can put a state that dispersion binds, as it does a large adsorbed molecule, far too high. The methods' agreement is therefore also counted without it. A value “on a cluster” is a hybrid's on the slab, corrected to the named method on a cluster that is cut from it, and so isn't independent of that hybrid's."], "members": [{"member": "SiCl₄", "note": "Its own record lists a doubt.", "r²SCAN+rVV10": -0.32, "CCSD(T) on a cluster": -0.02, "HSE06-D3(BJ)": -0.21, "rev-vdW-DF2": -0.28, "RPBE": 0.38, "ωB97M-V on a cluster": -0.04}, {"member": "SiHCl₃", "note": "Its own record lists a doubt.", "r²SCAN+rVV10": -0.28, "CCSD(T) on a cluster": 0.02, "HSE06-D3(BJ)": -0.17, "rev-vdW-DF2": -0.22, "RPBE": 0.51, "ωB97M-V on a cluster": 0.02}, {"member": "Si₂Cl₆", "note": "Only a part of the step has a saddle."}], "agreement": {"margin": 0.03, "all methods but CCSD(T) on a cluster and RPBE and ωB97M-V on a cluster": {"on_each_member's_sign": {"agree": 2, "disagree": 0}, "on_each_pair's_order": {"agree": 1, "disagree": 0}}, "all methods": {"on_each_member's_sign": {"agree": 0, "disagree": 2}, "on_each_pair's_order": {"agree": 1, "disagree": 0}}, "HSE06-D3(BJ) against r²SCAN+rVV10": {"on_each_member's_sign": {"agree": 2, "disagree": 0}, "on_each_pair's_order": {"agree": 1, "disagree": 0}, "mean_difference": 0.11, "mean_absolute_difference_as_percent_of_the_mean_size": 36.7, "mean_absolute_difference_in_changes_between_members_as_percent_of_their_mean_size": 0.0}, "rev-vdW-DF2 against r²SCAN+rVV10": {"on_each_member's_sign": {"agree": 2, "disagree": 0}, "on_each_pair's_order": {"agree": 1, "disagree": 0}, "mean_difference": 0.05, "mean_absolute_difference_as_percent_of_the_mean_size": 16.7, "mean_absolute_difference_in_changes_between_members_as_percent_of_their_mean_size": 50.0}, "CCSD(T) on a cluster against r²SCAN+rVV10": {"on_each_member's_sign": {"agree": 0, "disagree": 0, "too_close_to_tell": 2}, "on_each_pair's_order": {"agree": 1, "disagree": 0}, "mean_difference": 0.3, "mean_absolute_difference_as_percent_of_the_mean_size": 100.0, "mean_absolute_difference_in_changes_between_members_as_percent_of_their_mean_size": 0.0}, "RPBE against r²SCAN+rVV10": {"on_each_member's_sign": {"agree": 0, "disagree": 2}, "on_each_pair's_order": {"agree": 1, "disagree": 0}, "mean_difference": 0.745, "mean_absolute_difference_as_percent_of_the_mean_size": 248.3, "mean_absolute_difference_in_changes_between_members_as_percent_of_their_mean_size": 225.0}, "ωB97M-V on a cluster against r²SCAN+rVV10": {"on_each_member's_sign": {"agree": 1, "disagree": 0, "too_close_to_tell": 1}, "on_each_pair's_order": {"agree": 1, "disagree": 0}, "mean_difference": 0.29, "mean_absolute_difference_as_percent_of_the_mean_size": 96.7, "mean_absolute_difference_in_changes_between_members_as_percent_of_their_mean_size": 50.0}}}, {"quantity": "the adsorption energy, in eV", "methods_and_checks": ["Plane-wave PAW DFT on slabs in VASP 6.6.1, with no zero-point terms. A learned potential proposed the structures, r²SCAN+rVV10 converged them, and any other method is a single point on those. This sort of step missed our check against measurements. Against 4 measured apparent activation energies, of silanes with silica's OH and of water with Al–CH₃, with zero-point terms added, r²SCAN+rVV10 was off by 0.27 eV on average (31% of their mean size), and too low in 2. On the same structures the error was 0.26 eV (30%) in HSE06-D3(BJ), 0.28 eV (33%) in rev-vdW-DF2, 0.48 eV (56%) in RPBE. Of 5 differences over 0.3 eV between those cases, r²SCAN+rVV10 had the right sign in 3, and was off by 0.45 eV (55%) on average. One reference was measured in supercritical CO₂, and one is our slope through two measured rates. No barrier of a metal precursor, or on a nitride, was checked. As a rough test of energies, one molecule's ligand exchanges in r²SCAN+rVV10 released this share of a whole cycle's measured heat, which includes the film's condensation: 72% for Al₂O₃. These checks, and any counts of repeated searches, are from calculations in our DFT code, another code. On our DFT code's structures for 81 cases, VASP's barriers and energies differed from that code's by a mean 0.016 eV in r²SCAN+rVV10 (1.4% of their mean size), by 0.009 eV or less in HSE06-D3(BJ) and RPBE (under 1%), and by 0.031 eV in rev-vdW-DF2 (3%). In the 38 quickest of 64 cases that were repeated whole, r²SCAN+rVV10's values differed by a median 0.013 eV (1%). But three of those searches ended with another path or site, and had values up to fourfold, or 1.5 eV, apart. RPBE has no dispersion term, so can put a state that dispersion binds, as it does a large adsorbed molecule, far too high. The methods' agreement is therefore also counted without it. A value “on a cluster” is a hybrid's on the slab, corrected to the named method on a cluster that is cut from it, and so isn't independent of that hybrid's."], "members": [{"member": "SiCl₄", "note": "Its own record lists a doubt.", "r²SCAN+rVV10": -1.01, "CCSD(T) on a cluster": -0.99, "HSE06-D3(BJ)": -0.99, "rev-vdW-DF2": -0.97, "RPBE": -0.48, "ωB97M-V on a cluster": -0.99}, {"member": "SiHCl₃", "note": "Its own record lists a doubt.", "r²SCAN+rVV10": -1.01, "CCSD(T) on a cluster": -0.88, "HSE06-D3(BJ)": -0.94, "rev-vdW-DF2": -0.9, "RPBE": -0.14, "ωB97M-V on a cluster": -0.92}, {"member": "Si₂Cl₆", "note": "Its own record lists a doubt.", "r²SCAN+rVV10": -1.07, "CCSD(T) on a cluster": -0.97, "HSE06-D3(BJ)": -1.02, "rev-vdW-DF2": -1.01, "RPBE": -0.3, "ωB97M-V on a cluster": -1.0}], "agreement": {"margin": 0.03, "all methods but CCSD(T) on a cluster and RPBE and ωB97M-V on a cluster": {"on_each_member's_sign": {"agree": 3, "disagree": 0}, "on_each_pair's_order": {"agree": 1, "disagree": 0, "too_close_to_tell": 2}}, "all methods": {"on_each_member's_sign": {"agree": 3, "disagree": 0}, "on_each_pair's_order": {"agree": 1, "disagree": 1, "too_close_to_tell": 1}}, "HSE06-D3(BJ) against r²SCAN+rVV10": {"on_each_member's_sign": {"agree": 3, "disagree": 0}, "on_each_pair's_order": {"agree": 1, "disagree": 0, "too_close_to_tell": 2}, "mean_difference": 0.0467, "mean_absolute_difference_as_percent_of_the_mean_size": 4.5, "mean_absolute_difference_in_changes_between_members_as_percent_of_their_mean_size": 83.3}, "rev-vdW-DF2 against r²SCAN+rVV10": {"on_each_member's_sign": {"agree": 3, "disagree": 0}, "on_each_pair's_order": {"agree": 2, "disagree": 0, "too_close_to_tell": 1}, "mean_difference": 0.07, "mean_absolute_difference_as_percent_of_the_mean_size": 6.8, "mean_absolute_difference_in_changes_between_members_as_percent_of_their_mean_size": 116.7}, "CCSD(T) on a cluster against r²SCAN+rVV10": {"on_each_member's_sign": {"agree": 3, "disagree": 0}, "on_each_pair's_order": {"agree": 1, "disagree": 0, "too_close_to_tell": 2}, "mean_difference": 0.0833, "mean_absolute_difference_as_percent_of_the_mean_size": 8.1, "mean_absolute_difference_in_changes_between_members_as_percent_of_their_mean_size": 183.3}, "RPBE against r²SCAN+rVV10": {"on_each_member's_sign": {"agree": 3, "disagree": 0}, "on_each_pair's_order": {"agree": 1, "disagree": 1, "too_close_to_tell": 1}, "mean_difference": 0.723, "mean_absolute_difference_as_percent_of_the_mean_size": 70.2, "mean_absolute_difference_in_changes_between_members_as_percent_of_their_mean_size": 566.7}, "ωB97M-V on a cluster against r²SCAN+rVV10": {"on_each_member's_sign": {"agree": 3, "disagree": 0}, "on_each_pair's_order": {"agree": 1, "disagree": 0, "too_close_to_tell": 2}, "mean_difference": 0.06, "mean_absolute_difference_as_percent_of_the_mean_size": 5.8, "mean_absolute_difference_in_changes_between_members_as_percent_of_their_mean_size": 116.7}}}, {"quantity": "the reaction energy, in eV", "methods_and_checks": ["Plane-wave PAW DFT on slabs in VASP 6.6.1, with no zero-point terms. A learned potential proposed the structures, r²SCAN+rVV10 converged them, and any other method is a single point on those. This sort of step missed our check against measurements. Against 4 measured apparent activation energies, of silanes with silica's OH and of water with Al–CH₃, with zero-point terms added, r²SCAN+rVV10 was off by 0.27 eV on average (31% of their mean size), and too low in 2. On the same structures the error was 0.26 eV (30%) in HSE06-D3(BJ), 0.28 eV (33%) in rev-vdW-DF2, 0.48 eV (56%) in RPBE. Of 5 differences over 0.3 eV between those cases, r²SCAN+rVV10 had the right sign in 3, and was off by 0.45 eV (55%) on average. One reference was measured in supercritical CO₂, and one is our slope through two measured rates. No barrier of a metal precursor, or on a nitride, was checked. As a rough test of energies, one molecule's ligand exchanges in r²SCAN+rVV10 released this share of a whole cycle's measured heat, which includes the film's condensation: 72% for Al₂O₃. These checks, and any counts of repeated searches, are from calculations in our DFT code, another code. On our DFT code's structures for 81 cases, VASP's barriers and energies differed from that code's by a mean 0.016 eV in r²SCAN+rVV10 (1.4% of their mean size), by 0.009 eV or less in HSE06-D3(BJ) and RPBE (under 1%), and by 0.031 eV in rev-vdW-DF2 (3%). In the 38 quickest of 64 cases that were repeated whole, r²SCAN+rVV10's values differed by a median 0.013 eV (1%). But three of those searches ended with another path or site, and had values up to fourfold, or 1.5 eV, apart. RPBE has no dispersion term, so can put a state that dispersion binds, as it does a large adsorbed molecule, far too high. The methods' agreement is therefore also counted without it. A value “on a cluster” is a hybrid's on the slab, corrected to the named method on a cluster that is cut from it, and so isn't independent of that hybrid's."], "members": [{"member": "SiCl₄", "note": "Its own record lists a doubt.", "r²SCAN+rVV10": -0.19, "HSE06-D3(BJ)": -0.15, "rev-vdW-DF2": -0.18, "RPBE": 0.09}, {"member": "SiHCl₃", "note": "Its own record lists a doubt.", "r²SCAN+rVV10": -0.11, "HSE06-D3(BJ)": -0.07, "rev-vdW-DF2": -0.12, "RPBE": 0.14}, {"member": "Si₂Cl₆", "note": "Its own record lists a doubt.", "r²SCAN+rVV10": -0.08, "HSE06-D3(BJ)": -0.03, "rev-vdW-DF2": -0.08, "RPBE": 0.13}], "agreement": {"margin": 0.03, "all methods but RPBE": {"on_each_member's_sign": {"agree": 2, "disagree": 0, "too_close_to_tell": 1}, "on_each_pair's_order": {"agree": 2, "disagree": 0, "too_close_to_tell": 1}}, "all methods": {"on_each_member's_sign": {"agree": 0, "disagree": 3}, "on_each_pair's_order": {"agree": 2, "disagree": 0, "too_close_to_tell": 1}}, "HSE06-D3(BJ) against r²SCAN+rVV10": {"on_each_member's_sign": {"agree": 2, "disagree": 0, "too_close_to_tell": 1}, "on_each_pair's_order": {"agree": 2, "disagree": 0, "too_close_to_tell": 1}, "mean_difference": 0.0433, "mean_absolute_difference_as_percent_of_the_mean_size": 34.2, "mean_absolute_difference_in_changes_between_members_as_percent_of_their_mean_size": 9.1}, "rev-vdW-DF2 against r²SCAN+rVV10": {"on_each_member's_sign": {"agree": 3, "disagree": 0}, "on_each_pair's_order": {"agree": 2, "disagree": 0, "too_close_to_tell": 1}, "mean_difference": 0.0, "mean_absolute_difference_as_percent_of_the_mean_size": 5.3, "mean_absolute_difference_in_changes_between_members_as_percent_of_their_mean_size": 18.2}, "RPBE against r²SCAN+rVV10": {"on_each_member's_sign": {"agree": 0, "disagree": 3}, "on_each_pair's_order": {"agree": 2, "disagree": 0, "too_close_to_tell": 1}, "mean_difference": 0.247, "mean_absolute_difference_as_percent_of_the_mean_size": 194.7, "mean_absolute_difference_in_changes_between_members_as_percent_of_their_mean_size": 63.6}}}]}